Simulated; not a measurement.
{"material": "RuB₂ on Ga₂AsSb(110)", "family": "metallic compounds on III–V and II–VI semiconductors", "design": {"semiconductor": "Ga2AsSb", "face": "(110)", "contact": "RuB2"}, "name": "RuB₂ on Ga₂AsSb(110)", "semiconductor": "Ga2AsSb", "semiconductor_face": "(110)", "contact": "RuB2", "contact_structure": "relaxed from COD 1510818", "contact_space_group": "Pmmn", "spin": "none, so any magnetic order is left out", "terminating_element": null, "segregated_element": null, "method": "Periodic cells of alternating semiconductor and contact, each with two interfaces and its own orientation of the contact, which takes the strain. The learned potential PET-MAD chose each cell's endings and arrangement. Our DFT code then relaxed all but the semiconductor's middle in r²SCAN (PAW, 480 eV). A barrier joins r²SCAN's Fermi level to the bulk's HSE06 band edges through the electrostatic potential in that middle, with spin–orbit coupling in the valence edge. It and the interface energy are means of the cell's two interfaces. The interface energy is against the bulk semiconductor and the strained contact, whose strain energy is the learned potential's, at the chemical potentials given, which are in the middle of any range that is left free, and against the pure element for any added atoms. That with no reservoir has each cell at the potentials that favour it least, of those that the two crystals allow with the difference between the two mixed elements held as given. A relaxation has settled once its forces are under 0.12 eV/Å and the next step promises under 0.03 eV, or once they are under 0.35 eV/Å and two steps have gained under 0.03 eV.", "check_against_measurements": {"summary": "This method failed its comparison with measurements on such contacts. Against 47 published barriers of cleanly laid contacts on III–V crystals, nearly all pure metals and two on an antimony-covered face, it was 0.30 eV off (root mean square), and 0.19 eV too low on average. The difference between two contacts on one crystal was 0.22 eV off, which is worse than the 0.17 eV of predicting none, though the difference between two semiconductors under one metal did beat that. These compounds, the ordered alloys and interface energies are unchecked. So these values are this method's, and aren't known to be a real contact's.", "properties": {}}, "notes": ["arsenic's chemical potential is against its layers as r²SCAN relaxed them, which lie much further apart than in grey arsenic", "every interface is clean and at 0 K; the search lets the outer 3 to 4 Å of each crystal mix, which for a reactive metal can take up most or all of the contact, as that may be only 11 Å thick", "the search is short and can miss the lowest arrangement, and the barriers have no image lowering or band bending", "the k-mesh is shifted to leave out the zone's centre, so states at a band's very edge aren't sampled; a negative barrier means that the Fermi level lies in the band, and its size is rough", "VASP supplied the band edges' small steps from the k-mesh to the true extrema, and the spin–orbit shift", "the two mixed elements' chemical potentials differ as the energies of formation of GaAs and GaSb do, or as nearly as the contact allows", "Ga₂AsSb is an ordered crystal, which stands for the alloy with equal parts", "a parent compound's calculated gap is 0.2 to 0.4 eV too narrow, so this crystal's is probably narrower than the real alloy's"], "caution": "Some of these results are doubtful; see the notes after them.", "electron_barrier_eV": 0.08, "hole_barrier_eV": 0.33, "hse06_band_gap_eV": 0.41, "interface_energy_J_per_m2": 1.18, "interface_energy_with_no_reservoir_J_per_m2": 1.56, "values_are": "means over the cells", "cells_without_a_result": 0, "barrier_standard_error_eV": 0.07, "barrier_standard_error_is": "from the difference between a cell's two interfaces", "chemical_potentials_against_the_elements_eV": {"Ga": -0.2, "As": -0.63, "Sb": -0.2, "Ru": -0.47, "B": -0.23}, "cells": [{"contact_face": "(010)", "contact_strains_percent": [3.4, 2.9], "area_angstrom2": 49.3, "formula": "As10B48Ga25Ru28Sb11", "electron_barrier_eV": 0.05, "hole_barrier_eV": 0.36, "interface_energy_J_per_m2": 1.04, "rough_electron_barriers_at_the_semiconductors_upper_and_lower_faces_from_the_field_in_its_middle_eV": [0.33, -0.22], "k_mesh": [4, 4, 1], "largest_force_eV_per_angstrom": 0.1, "relaxation_settled": true, "thickest_mixed_layer_angstrom": 0.0, "contact_atoms": 76, "contact_atoms_over_3.6_angstrom_from_the_semiconductors": 49, "structure_from_the_learned_potential": {"lattice_angstrom": [[4.176, 5.905, 0.0], [-4.176, 5.905, 0.0], [-0.062, -0.008, 38.368]], "species": ["B", "B", "B", "B", "Ru", "Ru", "Ru", "Ru", "B", "B", "B", "B", "B", "B", "B", "B", "Ru", "Ru", "Ru", "Ru", "Ga", "Sb", "Sb", "Ga", "Ga", "Ga", "As", "As", "Ga", "Ga", "Ga", "Sb", "Sb", "As", "Ga", "As", "Ga", "Ga", "Sb", "Ga", "Sb", "As", "Ga", "As", "Ga", "Ga", "Sb", "Ga", "Sb", "As", "Ga", "As", "Ga", "Ga", "Sb", "Ga", "Sb", "As", "As", "Ga", "Ga", "Ga", "Ga", "Sb", "Ga", "Ga", "Ru", "Ru", "Ru", "Ru", "B", "B", "B", "B", "B", "B", "B", "B", "Ru", "Ru", "Ru", "Ru", "B", "B", "B", "B", "B", "B", "B", "B", "Ru", "Ru", "Ru", "Ru", "B", "B", "B", "B", "B", "B", "B", "B", "Ru", "Ru", "Ru", "Ru", "B", "B", "B", "B", "B", "B", "B", "B", "Ru", "Ru", "Ru", "Ru", "B", "B", "B", "B"], "cartesian_positions_angstrom": [[1.023, 8.498, -16.665], [1.022, 5.553, -16.658], [1.021, 2.59, -16.644], [-3.158, 5.556, -16.631], [-1.144, 2.584, -15.76], [3.029, 5.546, -15.752], [-1.159, 8.478, -15.718], [-1.17, 5.563, -15.716], [0.972, 5.558, -14.848], [1.009, 8.505, -14.848], [1.013, 2.59, -14.773], [-3.16, 5.556, -14.745], [2.134, 7.035, -14.446], [2.102, 4.041, -14.426], [-2.053, 4.068, -14.404], [-2.047, 7.033, -14.35], [0.02, 4.088, -13.618], [0.072, 9.977, -13.598], [0.07, 1.133, -13.537], [0.197, 7.056, -13.482], [2.131, 5.408, -12.64], [2.065, 8.722, -12.13], [-2.029, 7.553, -11.804], [0.463, 11.296, -11.487], [-0.338, 5.376, -11.481], [-2.077, 8.982, -9.47], [0.002, 10.362, -9.282], [0.01, 4.426, -9.275], [2.079, 8.991, -9.402], [0.002, 5.833, -7.246], [0.006, 11.745, -7.243], [-2.081, 7.402, -7.359], [2.089, 7.382, -7.344], [0.0, 10.334, -5.22], [2.088, 3.055, -5.22], [0.0, 4.429, -5.22], [-2.088, 3.055, -5.22], [0.0, 11.708, -3.132], [-2.088, 7.381, -3.132], [0.0, 5.803, -3.132], [2.088, 7.381, -3.132], [0.0, 10.334, -1.044], [2.088, 3.055, -1.044], [0.0, 4.429, -1.044], [-2.088, 3.055, -1.044], [0.0, 11.708, 1.044], [-2.088, 7.381, 1.044], [0.0, 5.803, 1.044], [2.088, 7.381, 1.044], [0.0, 10.334, 3.132], [2.088, 3.055, 3.132], [0.0, 4.429, 3.132], [-2.088, 3.055, 3.132], [0.0, 11.708, 5.22], [-2.088, 7.381, 5.22], [0.0, 5.803, 5.22], [2.088, 7.381, 5.22], [-0.041, 4.342, 7.162], [0.042, 10.256, 7.172], [-2.091, 8.992, 7.309], [2.085, 8.774, 7.511], [-0.417, 5.332, 9.324], [0.447, 11.231, 9.338], [-2.082, 7.564, 9.629], [2.06, 8.703, 10.072], [2.078, 5.497, 10.46], [0.083, 7.031, 11.304], [0.016, 1.12, 11.332], [-0.017, 9.966, 11.406], [-0.014, 4.072, 11.426], [-2.09, 4.063, 12.108], [-2.09, 7.019, 12.136], [2.084, 7.057, 12.184], [2.058, 4.037, 12.22], [-3.214, 5.536, 12.529], [0.972, 2.578, 12.563], [0.963, 8.499, 12.588], [0.92, 5.561, 12.643], [-1.229, 5.535, 13.503], [-1.206, 8.464, 13.52], [-1.203, 2.58, 13.541], [2.969, 5.557, 13.542], [-3.216, 5.545, 14.411], [0.966, 2.58, 14.428], [0.968, 8.491, 14.435], [0.966, 5.544, 14.446], [-2.101, 4.069, 14.89], [-2.106, 7.008, 14.896], [2.076, 4.062, 14.897], [2.071, 7.021, 14.908], [0.075, 9.974, 15.799], [0.072, 1.112, 15.805], [0.075, 4.065, 15.803], [0.069, 7.023, 15.806], [-2.096, 4.067, 16.699], [-2.1, 7.018, 16.703], [2.08, 4.065, 16.702], [2.075, 7.018, 16.709], [-3.23, 5.541, 17.17], [0.946, 2.588, 17.171], [0.945, 5.54, 17.171], [0.944, 8.498, 17.171], [-1.225, 5.539, 18.074], [-1.226, 8.494, 18.076], [2.951, 5.539, 18.075], [-1.226, 2.588, 18.074], [-3.231, 5.54, 18.979], [0.944, 2.586, 18.979], [0.944, 5.536, 18.979], [0.944, 8.495, 18.978], [-2.098, 4.067, 19.449], [-2.102, 7.017, 19.448], [2.078, 4.064, 19.449], [2.073, 7.017, 19.439], [0.074, 9.976, 20.346], [0.07, 1.114, 20.345], [0.073, 4.063, 20.347], [0.068, 7.018, 20.342], [-2.101, 4.072, 21.254], [-2.107, 7.013, 21.254], [2.074, 4.061, 21.254], [2.071, 7.015, 21.237]]}, "structure_relaxed_in_r2scan": {"lattice_angstrom": [[4.176, 5.905, 0.0], [-4.176, 5.905, 0.0], [-0.043, -0.019, 38.315]], "species": ["B", "B", "B", "B", "Ru", "Ru", "Ru", "Ru", "B", "B", "B", "B", "B", "B", "B", "B", "Ru", "Ru", "Ru", "Ru", "Ga", "Sb", "Sb", "Ga", "Ga", "Ga", "As", "As", "Ga", "Ga", "Ga", "Sb", "Sb", "As", "Ga", "As", "Ga", "Ga", "Sb", "Ga", "Sb", "As", "Ga", "As", "Ga", "Ga", "Sb", "Ga", "Sb", "As", "Ga", "As", "Ga", "Ga", "Sb", "Ga", "Sb", "As", "As", "Ga", "Ga", "Ga", "Ga", "Sb", "Ga", "Ga", "Ru", "Ru", "Ru", "Ru", "B", "B", "B", "B", "B", "B", "B", "B", "Ru", "Ru", "Ru", "Ru", "B", "B", "B", "B", "B", "B", "B", "B", "Ru", "Ru", "Ru", "Ru", "B", "B", "B", "B", "B", "B", "B", "B", "Ru", "Ru", "Ru", "Ru", "B", "B", "B", "B", "B", "B", "B", "B", "Ru", "Ru", "Ru", "Ru", "B", "B", "B", "B"], "cartesian_positions_angstrom": [[0.993, 8.504, -16.618], [0.997, 5.556, -16.608], [0.995, 2.6, -16.594], [-3.193, 5.563, -16.588], [-1.172, 2.582, -15.747], [2.995, 5.548, -15.717], [-1.19, 8.481, -15.689], [-1.199, 5.602, -15.704], [0.972, 5.567, -14.784], [0.999, 8.505, -14.794], [0.992, 2.599, -14.721], [-3.18, 5.571, -14.713], [2.137, 7.032, -14.37], [2.093, 4.062, -14.368], [-2.066, 4.092, -14.368], [-2.058, 7.044, -14.3], [-0.041, 4.096, -13.614], [0.06, 9.985, -13.559], [0.041, 1.159, -13.473], [0.173, 7.056, -13.421], [2.136, 5.347, -12.516], [2.113, 8.62, -12.148], [-2.002, 7.484, -11.759], [0.398, 11.328, -11.482], [-0.231, 5.382, -11.46], [-2.042, 8.974, -9.481], [0.033, 10.356, -9.269], [0.029, 4.402, -9.259], [2.1, 8.971, -9.434], [0.008, 5.823, -7.245], [0.025, 11.739, -7.24], [-2.065, 7.406, -7.357], [2.1, 7.376, -7.345], [0.0, 10.334, -5.22], [2.088, 3.055, -5.22], [0.0, 4.429, -5.22], [-2.088, 3.055, -5.22], [0.0, 11.708, -3.132], [-2.088, 7.381, -3.132], [0.0, 5.803, -3.132], [2.088, 7.381, -3.132], [0.0, 10.334, -1.044], [2.088, 3.055, -1.044], [0.0, 4.429, -1.044], [-2.088, 3.055, -1.044], [0.0, 11.708, 1.044], [-2.088, 7.381, 1.044], [0.0, 5.803, 1.044], [2.088, 7.381, 1.044], [0.0, 10.334, 3.132], [2.088, 3.055, 3.132], [0.0, 4.429, 3.132], [-2.088, 3.055, 3.132], [0.0, 11.708, 5.22], [-2.088, 7.381, 5.22], [0.0, 5.803, 5.22], [2.088, 7.381, 5.22], [-0.047, 4.324, 7.152], [0.03, 10.249, 7.159], [-2.091, 8.979, 7.317], [2.062, 8.75, 7.532], [-0.387, 5.331, 9.322], [0.428, 11.248, 9.333], [-2.076, 7.505, 9.604], [2.169, 8.627, 10.069], [2.093, 5.494, 10.383], [0.049, 7.019, 11.299], [-0.008, 1.126, 11.318], [-0.016, 9.982, 11.401], [-0.045, 4.06, 11.418], [-2.086, 4.065, 12.094], [-2.09, 7.009, 12.111], [2.082, 7.045, 12.144], [2.06, 4.043, 12.196], [-3.212, 5.535, 12.522], [0.974, 2.567, 12.536], [0.978, 8.495, 12.547], [0.938, 5.55, 12.608], [-1.234, 5.545, 13.504], [-1.212, 8.435, 13.51], [-1.211, 2.583, 13.54], [2.966, 5.561, 13.541], [-3.225, 5.54, 14.383], [0.961, 2.579, 14.402], [0.959, 8.487, 14.402], [0.966, 5.54, 14.42], [-2.095, 4.068, 14.863], [-2.099, 7.001, 14.88], [2.084, 4.056, 14.867], [2.076, 7.019, 14.892], [0.076, 9.972, 15.774], [0.075, 1.108, 15.781], [0.079, 4.056, 15.788], [0.073, 7.018, 15.791], [-2.1, 4.059, 16.677], [-2.109, 7.012, 16.687], [2.079, 4.056, 16.683], [2.07, 7.012, 16.695], [-3.24, 5.535, 17.148], [0.938, 2.587, 17.151], [0.946, 5.534, 17.152], [0.937, 8.491, 17.148], [-1.237, 5.531, 18.052], [-1.236, 8.484, 18.064], [2.946, 5.528, 18.066], [-1.232, 2.586, 18.056], [-3.236, 5.534, 18.962], [0.932, 2.584, 18.966], [0.938, 5.534, 18.966], [0.943, 8.49, 18.966], [-2.094, 4.062, 19.435], [-2.105, 7.011, 19.426], [2.077, 4.058, 19.438], [2.066, 7.011, 19.424], [0.077, 9.97, 20.325], [0.076, 1.11, 20.331], [0.075, 4.054, 20.334], [0.068, 7.01, 20.334], [-2.098, 4.071, 21.252], [-2.111, 7.014, 21.238], [2.078, 4.052, 21.252], [2.078, 7.004, 21.228]]}}, {"contact_face": "(011)", "contact_strains_percent": [2.9, 1.8], "area_angstrom2": 74.0, "formula": "As18B69Ga37Ru41Sb18", "electron_barrier_eV": 0.09, "hole_barrier_eV": 0.32, "interface_energy_J_per_m2": 1.24, "rough_electron_barriers_at_the_semiconductors_upper_and_lower_faces_from_the_field_in_its_middle_eV": [0.14, 0.04], "k_mesh": [4, 2, 1], "largest_force_eV_per_angstrom": 0.247, "relaxation_settled": true, "thickest_mixed_layer_angstrom": 0.4, "contact_atoms": 110, "contact_atoms_over_3.6_angstrom_from_the_semiconductors": 71, "structure_from_the_learned_potential": {"lattice_angstrom": [[0.0, 5.905, 0.0], [-12.527, 0.0, 0.0], [-0.928, 1.48, 39.196]], "species": ["Ru", "Ru", "Ru", "Ru", "B", "B", "B", "B", "B", "B", "B", "B", "B", "B", "B", "B", "B", "B", "B", "B", "Ru", "Ru", "Ru", "Ru", "Ru", "Ru", "Ru", "Ru", "B", "B", "B", "Ga", "Ru", "Ga", "Ga", "Sb", "Sb", "Sb", "As", "Ga", "As", "As", "Ga", "Ga", "Ga", "Ga", "Ga", "Sb", "Sb", "Sb", "As", "Ga", "As", "Ga", "As", "Ga", "Ga", "Sb", "Ga", "Sb", "Ga", "Sb", "As", "Ga", "As", "Ga", "As", "Ga", "Ga", "Sb", "Ga", "Sb", "Ga", "Sb", "As", "Ga", "As", "Ga", "As", "Ga", "Ga", "Sb", "Ga", "Sb", "Ga", "Sb", "As", "As", "As", "Ga", "Ga", "Ga", "Ga", "Sb", "Ga", "Ga", "Sb", "Sb", "As", "Ga", "As", "Ga", "Ga", "Ga", "As", "B", "B", "Ru", "Ru", "Ru", "Ru", "Ru", "Ru", "Ru", "Ru", "B", "B", "B", "B", "B", "B", "B", "B", "B", "B", "B", "B", "B", "B", "B", "B", "Ru", "Ru", "Ru", "Ru", "Ru", "Ru", "Ru", "Ru", "B", "B", "B", "B", "B", "B", "B", "B", "B", "B", "B", "B", "B", "B", "B", "B", "Ru", "Ru", "Ru", "Ru", "Ru", "Ru", "Ru", "Ru", "B", "B", "B", "B", "B", "B", "B", "B", "B", "B", "B", "B", "B", "B", "B", "B", "Ru", "Ru", "Ru", "Ru"], "cartesian_positions_angstrom": [[-3.285, 3.263, -16.309], [-9.554, 3.288, -16.278], [-3.297, 6.22, -16.283], [-9.555, 6.217, -16.272], [-4.929, 1.796, -16.017], [-11.187, 1.8, -16.006], [-4.943, 4.749, -16.001], [-11.189, 4.752, -15.984], [-1.177, 3.274, -15.35], [-1.178, 6.217, -15.351], [-7.464, 3.307, -15.342], [-7.459, 6.209, -15.328], [-6.332, 1.806, -14.845], [-0.043, 1.796, -14.826], [-0.059, 4.738, -14.808], [-6.349, 4.757, -14.799], [-2.643, 3.266, -14.092], [-2.662, 6.198, -14.068], [-8.906, 6.207, -14.045], [-8.904, 3.327, -14.033], [-4.23, 1.791, -14.009], [-4.198, 4.723, -13.967], [-10.402, 1.81, -13.971], [-10.481, 4.761, -13.933], [-6.814, 3.247, -13.322], [-6.816, 0.386, -13.305], [-0.592, 3.266, -13.303], [-0.62, 0.34, -13.298], [-8.402, 1.818, -13.196], [-2.227, 1.774, -13.123], [-2.224, 4.723, -13.012], [-8.588, 4.795, -12.156], [-3.068, 3.121, -11.798], [-5.188, 4.938, -11.733], [-11.634, 4.871, -11.65], [-11.375, 1.845, -11.558], [-5.446, 1.87, -11.412], [-1.849, 0.877, -10.858], [-8.407, 4.344, -9.519], [-1.931, 3.321, -9.57], [-4.266, 4.519, -9.442], [-12.341, 4.528, -9.257], [-10.437, 2.995, -9.24], [-6.308, 3.089, -9.206], [-8.369, 5.688, -7.367], [-4.124, 5.885, -7.286], [-0.037, 5.903, -7.223], [-2.085, 1.631, -7.423], [-6.309, 1.398, -7.263], [-10.398, 1.4, -7.24], [-8.351, 4.429, -5.22], [-10.439, 3.055, -5.22], [-4.176, 4.429, -5.22], [-6.264, 3.055, -5.22], [-12.527, 4.429, -5.22], [-2.088, 3.055, -5.22], [-8.351, 5.803, -3.132], [-10.439, 1.476, -3.132], [-4.176, 5.803, -3.132], [-6.264, 1.476, -3.132], [-12.527, 5.803, -3.132], [-2.088, 1.476, -3.132], [-8.351, 4.429, -1.044], [-10.439, 3.055, -1.044], [-4.176, 4.429, -1.044], [-6.264, 3.055, -1.044], [-12.527, 4.429, -1.044], [-2.088, 3.055, -1.044], [-8.351, 5.803, 1.044], [-10.439, 1.476, 1.044], [-4.176, 5.803, 1.044], [-6.264, 1.476, 1.044], [-12.527, 5.803, 1.044], [-2.088, 1.476, 1.044], [-8.351, 4.429, 3.132], [-10.439, 3.055, 3.132], [-4.176, 4.429, 3.132], [-6.264, 3.055, 3.132], [-12.527, 4.429, 3.132], [-2.088, 3.055, 3.132], [-8.351, 5.803, 5.22], [-10.439, 1.476, 5.22], [-4.176, 5.803, 5.22], [-6.264, 1.476, 5.22], [-12.527, 5.803, 5.22], [-2.088, 1.476, 5.22], [-0.042, 4.371, 7.238], [-8.334, 4.487, 7.289], [-4.135, 4.371, 7.309], [-10.443, 3.172, 7.214], [-6.246, 3.101, 7.296], [-2.067, 2.916, 7.427], [-8.445, 6.031, 9.251], [-10.611, 1.579, 9.24], [-4.256, 5.766, 9.346], [-12.401, 5.555, 9.364], [-6.256, 1.564, 9.442], [-1.988, 1.248, 9.563], [-8.824, 4.635, 11.23], [-11.39, 4.844, 11.597], [-4.916, 4.776, 11.705], [-11.239, 1.889, 11.762], [-5.24, 2.019, 11.831], [-1.719, 1.835, 12.23], [-1.742, 4.746, 12.349], [-8.056, 4.766, 13.048], [-8.121, 1.806, 13.245], [-9.689, 0.322, 13.312], [-9.688, 3.269, 13.333], [-3.558, 0.282, 13.311], [-3.552, 3.337, 13.316], [-6.084, 4.767, 13.935], [-12.357, 1.8, 13.975], [-12.333, 4.756, 14.015], [-6.159, 1.806, 14.032], [-7.648, 0.3, 14.063], [-7.649, 3.316, 14.072], [-1.392, 0.342, 14.077], [-1.386, 3.274, 14.097], [-3.966, 1.805, 14.812], [-10.254, 1.796, 14.834], [-10.261, 4.759, 14.836], [-3.966, 4.769, 14.84], [-2.833, 0.346, 15.306], [-2.838, 3.27, 15.31], [-9.14, 0.33, 15.369], [-9.137, 3.277, 15.378], [-11.638, 1.802, 16.007], [-11.636, 4.757, 16.018], [-5.374, 4.758, 16.013], [-5.358, 1.806, 16.03], [-0.74, 3.274, 16.284], [-0.742, 0.327, 16.283], [-7.012, 3.293, 16.311], [-7.014, 0.312, 16.315], [-9.63, 1.806, 16.909], [-3.356, 1.809, 16.893], [-9.627, 4.76, 16.908], [-3.358, 4.763, 16.887], [-11.274, 0.331, 17.16], [-5.0, 0.331, 17.158], [-11.273, 3.279, 17.161], [-4.999, 3.284, 17.157], [-7.515, 1.804, 17.84], [-1.253, 1.802, 17.84], [-7.517, 4.757, 17.848], [-1.254, 4.755, 17.835], [-6.423, 0.326, 18.363], [-0.166, 0.326, 18.352], [-6.423, 3.281, 18.362], [-0.166, 3.277, 18.353], [-8.924, 1.804, 19.042], [-2.657, 1.8, 19.034], [-8.927, 4.756, 19.045], [-2.657, 4.753, 19.032], [-4.294, 0.322, 19.291], [-10.565, 0.326, 19.3], [-4.295, 3.274, 19.292], [-10.566, 3.279, 19.302], [-6.931, 1.807, 19.91], [-0.666, 1.803, 19.911], [-6.933, 4.758, 19.913], [-0.665, 4.756, 19.908], [-8.572, 0.329, 20.168], [-2.304, 0.325, 20.165], [-8.574, 3.281, 20.168], [-2.303, 3.278, 20.164], [-4.801, 1.796, 20.849], [-11.068, 1.802, 20.856], [-4.804, 4.752, 20.839], [-11.068, 4.756, 20.854], [-3.714, 0.319, 21.363], [-9.98, 0.327, 21.367], [-3.712, 3.271, 21.365], [-9.982, 3.278, 21.376], [-6.226, 1.798, 22.042], [-12.484, 1.796, 22.052], [-6.223, 4.756, 22.042], [-12.486, 4.757, 22.05], [-1.6, 0.321, 22.31], [-7.87, 0.331, 22.306], [-1.6, 3.276, 22.306], [-7.872, 3.281, 22.308]]}, "structure_relaxed_in_r2scan": {"lattice_angstrom": [[0.0, 5.905, 0.0], [-12.527, 0.0, 0.0], [-0.923, 1.485, 39.153]], "species": ["Ru", "Ru", "Ru", "Ru", "B", "B", "B", "B", "B", "B", "B", "B", "B", "B", "B", "B", "B", "B", "B", "B", "Ru", "Ru", "Ru", "Ru", "Ru", "Ru", "Ru", "Ru", "B", "B", "B", "Ga", "Ru", "Ga", "Ga", "Sb", "Sb", "Sb", "As", "Ga", "As", "As", "Ga", "Ga", "Ga", "Ga", "Ga", "Sb", "Sb", "Sb", "As", "Ga", "As", "Ga", "As", "Ga", "Ga", "Sb", "Ga", "Sb", "Ga", "Sb", "As", "Ga", "As", "Ga", "As", "Ga", "Ga", "Sb", "Ga", "Sb", "Ga", "Sb", "As", "Ga", "As", "Ga", "As", "Ga", "Ga", "Sb", "Ga", "Sb", "Ga", "Sb", "As", "As", "As", "Ga", "Ga", "Ga", "Ga", "Sb", "Ga", "Ga", "Sb", "Sb", "As", "Ga", "As", "Ga", "Ga", "Ga", "As", "B", "B", "Ru", "Ru", "Ru", "Ru", "Ru", "Ru", "Ru", "Ru", "B", "B", "B", "B", "B", "B", "B", "B", "B", "B", "B", "B", "B", "B", "B", "B", "Ru", "Ru", "Ru", "Ru", "Ru", "Ru", "Ru", "Ru", "B", "B", "B", "B", "B", "B", "B", "B", "B", "B", "B", "B", "B", "B", "B", "B", "Ru", "Ru", "Ru", "Ru", "Ru", "Ru", "Ru", "Ru", "B", "B", "B", "B", "B", "B", "B", "B", "B", "B", "B", "B", "B", "B", "B", "B", "Ru", "Ru", "Ru", "Ru"], "cartesian_positions_angstrom": [[-3.285, 3.267, -16.309], [-9.552, 3.294, -16.272], [-3.298, 6.242, -16.266], [-9.549, 6.215, -16.267], [-4.921, 1.812, -16.008], [-11.18, 1.803, -16.008], [-4.934, 4.753, -16.005], [-11.182, 4.757, -15.979], [-1.186, 3.278, -15.349], [-1.177, 6.227, -15.352], [-7.461, 3.324, -15.338], [-7.454, 6.211, -15.323], [-6.324, 1.805, -14.834], [-0.025, 1.798, -14.814], [-0.046, 4.753, -14.792], [-6.332, 4.762, -14.792], [-2.626, 3.285, -14.076], [-2.655, 6.21, -14.043], [-8.909, 6.214, -13.984], [-8.914, 3.325, -13.987], [-4.218, 1.813, -13.982], [-4.161, 4.735, -13.995], [-10.401, 1.815, -14.004], [-10.479, 4.771, -13.921], [-6.799, 3.255, -13.321], [-6.796, 0.383, -13.298], [-0.58, 3.278, -13.305], [-0.614, 0.343, -13.304], [-8.394, 1.821, -13.198], [-2.224, 1.781, -13.101], [-2.21, 4.748, -12.998], [-8.547, 4.775, -12.151], [-3.012, 3.199, -11.8], [-5.259, 4.859, -11.784], [-11.623, 4.826, -11.7], [-11.46, 1.875, -11.566], [-5.441, 1.852, -11.448], [-1.706, 0.921, -10.803], [-8.407, 4.345, -9.541], [-1.907, 3.353, -9.546], [-4.304, 4.515, -9.518], [-12.32, 4.572, -9.275], [-10.444, 3.001, -9.259], [-6.319, 3.044, -9.256], [-8.374, 5.67, -7.378], [-4.132, 5.867, -7.32], [-0.033, 5.914, -7.21], [-2.094, 1.634, -7.419], [-6.322, 1.39, -7.272], [-10.395, 1.408, -7.246], [-8.351, 4.429, -5.22], [-10.439, 3.055, -5.22], [-4.176, 4.429, -5.22], [-6.264, 3.055, -5.22], [-12.527, 4.429, -5.22], [-2.088, 3.055, -5.22], [-8.351, 5.803, -3.132], [-10.439, 1.476, -3.132], [-4.176, 5.803, -3.132], [-6.264, 1.476, -3.132], [-12.527, 5.803, -3.132], [-2.088, 1.476, -3.132], [-8.351, 4.429, -1.044], [-10.439, 3.055, -1.044], [-4.176, 4.429, -1.044], [-6.264, 3.055, -1.044], [-12.527, 4.429, -1.044], [-2.088, 3.055, -1.044], [-8.351, 5.803, 1.044], [-10.439, 1.476, 1.044], [-4.176, 5.803, 1.044], [-6.264, 1.476, 1.044], [-12.527, 5.803, 1.044], [-2.088, 1.476, 1.044], [-8.351, 4.429, 3.132], [-10.439, 3.055, 3.132], [-4.176, 4.429, 3.132], [-6.264, 3.055, 3.132], [-12.527, 4.429, 3.132], [-2.088, 3.055, 3.132], [-8.351, 5.803, 5.22], [-10.439, 1.476, 5.22], [-4.176, 5.803, 5.22], [-6.264, 1.476, 5.22], [-12.527, 5.803, 5.22], [-2.088, 1.476, 5.22], [-0.036, 4.377, 7.238], [-8.327, 4.465, 7.27], [-4.118, 4.364, 7.286], [-10.449, 3.158, 7.232], [-6.226, 3.084, 7.322], [-2.053, 2.908, 7.439], [-8.418, 6.037, 9.182], [-10.609, 1.555, 9.256], [-4.244, 5.76, 9.315], [-12.403, 5.53, 9.398], [-6.232, 1.565, 9.486], [-1.977, 1.255, 9.578], [-8.884, 4.723, 11.236], [-11.421, 4.842, 11.652], [-4.874, 4.779, 11.679], [-11.208, 1.884, 11.796], [-5.181, 1.903, 11.888], [-1.784, 1.824, 12.218], [-1.777, 4.743, 12.284], [-8.016, 4.778, 13.016], [-8.16, 1.813, 13.301], [-9.684, 0.298, 13.29], [-9.681, 3.328, 13.296], [-3.593, 0.298, 13.292], [-3.589, 3.334, 13.289], [-6.07, 4.772, 13.957], [-12.389, 1.812, 13.947], [-12.383, 4.763, 13.997], [-6.182, 1.821, 14.098], [-7.634, 0.305, 14.029], [-7.632, 3.332, 14.023], [-1.424, 0.348, 14.047], [-1.424, 3.279, 14.055], [-3.986, 1.812, 14.795], [-10.259, 1.811, 14.773], [-10.289, 4.77, 14.793], [-3.981, 4.771, 14.82], [-2.84, 0.359, 15.291], [-2.844, 3.272, 15.294], [-9.138, 0.337, 15.353], [-9.136, 3.293, 15.352], [-11.64, 1.813, 15.974], [-11.65, 4.766, 15.992], [-5.365, 4.768, 15.999], [-5.359, 1.815, 16.04], [-0.754, 3.273, 16.266], [-0.753, 0.349, 16.267], [-7.012, 3.326, 16.292], [-7.009, 0.304, 16.293], [-9.63, 1.815, 16.881], [-3.351, 1.816, 16.886], [-9.638, 4.766, 16.881], [-3.354, 4.77, 16.873], [-11.266, 0.342, 17.113], [-4.985, 0.332, 17.131], [-11.265, 3.284, 17.115], [-4.986, 3.298, 17.129], [-7.504, 1.814, 17.795], [-1.246, 1.81, 17.808], [-7.523, 4.766, 17.824], [-1.246, 4.766, 17.794], [-6.429, 0.334, 18.343], [-0.164, 0.335, 18.328], [-6.429, 3.294, 18.343], [-0.164, 3.288, 18.329], [-8.934, 1.815, 19.012], [-2.665, 1.811, 19.019], [-8.943, 4.764, 19.022], [-2.662, 4.766, 19.013], [-4.29, 0.335, 19.272], [-10.561, 0.339, 19.27], [-4.289, 3.287, 19.268], [-10.566, 3.288, 19.277], [-6.932, 1.813, 19.88], [-0.665, 1.811, 19.883], [-6.94, 4.764, 19.89], [-0.662, 4.763, 19.877], [-8.562, 0.34, 20.131], [-2.29, 0.335, 20.135], [-8.566, 3.288, 20.136], [-2.288, 3.288, 20.13], [-4.795, 1.811, 20.817], [-11.061, 1.812, 20.823], [-4.799, 4.765, 20.804], [-11.06, 4.767, 20.822], [-3.718, 0.334, 21.352], [-9.98, 0.337, 21.342], [-3.712, 3.288, 21.339], [-9.982, 3.288, 21.361], [-6.235, 1.815, 22.024], [-12.489, 1.806, 22.035], [-6.231, 4.768, 22.025], [-12.492, 4.77, 22.033], [-1.598, 0.337, 22.273], [-7.866, 0.347, 22.265], [-1.591, 3.289, 22.263], [-7.867, 3.293, 22.271]]}}, {"contact_face": "(010)", "contact_strains_percent": [3.4, 2.9], "area_angstrom2": 74.0, "formula": "As18B60Ga41Ru36Sb21", "electron_barrier_eV": 0.11, "hole_barrier_eV": 0.31, "interface_energy_J_per_m2": 1.13, "k_mesh": [4, 4, 1], "largest_force_eV_per_angstrom": 0.062, "relaxation_settled": true, "thickest_mixed_layer_angstrom": 0.0, "contact_atoms": 96, "contact_atoms_over_3.6_angstrom_from_the_semiconductors": 57, "structure_from_the_learned_potential": {"lattice_angstrom": [[4.176, 5.905, 0.0], [-8.351, 5.905, 0.0], [-0.32, -3.284, 40.166]], "species": ["B", "B", "B", "B", "B", "B", "Ru", "Ru", "Ru", "Ru", "Ru", "Ru", "B", "B", "B", "B", "B", "B", "B", "B", "B", "B", "B", "B", "Ru", "Ru", "Ru", "Ru", "Ru", "Ru", "Ga", "Ga", "Ga", "Sb", "Ga", "Sb", "Ga", "Sb", "As", "As", "Ga", "As", "Ga", "Ga", "Ga", "Ga", "Ga", "Sb", "Sb", "Sb", "As", "Ga", "As", "Ga", "As", "Ga", "Ga", "Sb", "Ga", "Sb", "Ga", "Sb", "As", "Ga", "As", "Ga", "As", "Ga", "Ga", "Sb", "Ga", "Sb", "Ga", "Sb", "As", "Ga", "As", "Ga", "As", "Ga", "Ga", "Sb", "Ga", "Sb", "Ga", "Sb", "As", "As", "As", "Ga", "Ga", "Ga", "Ga", "Ga", "Sb", "Ga", "Sb", "Sb", "As", "As", "Ga", "Ga", "Ga", "As", "Sb", "Ga", "Ga", "Sb", "Sb", "Ga", "Ru", "Ru", "Ru", "Ru", "Ru", "Ru", "B", "B", "B", "B", "B", "B", "B", "B", "B", "B", "B", "B", "Ru", "Ru", "Ru", "Ru", "Ru", "Ru", "B", "B", "B", "B", "B", "B", "B", "B", "B", "B", "B", "B", "Ru", "Ru", "Ru", "Ru", "Ru", "Ru", "B", "B", "B", "B", "B", "B", "B", "B", "B", "B", "B", "B", "Ru", "Ru", "Ru", "Ru", "Ru", "Ru", "B", "B", "B", "B", "B", "B"], "cartesian_positions_angstrom": [[-2.664, 8.851, -16.66], [-5.448, 7.866, -16.66], [-4.036, 3.935, -16.631], [1.516, 5.898, -16.617], [0.121, 0.972, -16.615], [-1.267, 4.898, -16.603], [2.224, 3.839, -15.754], [-3.332, 10.74, -15.752], [-4.69, 5.839, -15.727], [0.856, 7.782, -15.71], [-1.934, 6.786, -15.708], [-0.55, 2.844, -15.699], [-2.66, 8.79, -14.865], [-5.467, 7.828, -14.842], [-4.015, 3.929, -14.795], [1.534, 5.895, -14.752], [-1.268, 4.904, -14.732], [0.126, 0.953, -14.731], [-5.764, 4.482, -14.462], [-4.468, 9.388, -14.46], [-0.249, 6.444, -14.372], [1.147, 2.477, -14.361], [2.548, 7.435, -14.321], [-3.029, 5.501, -14.319], [0.481, 4.48, -13.585], [3.268, 5.459, -13.567], [-0.995, 8.484, -13.568], [-6.496, 6.404, -13.55], [-2.351, 3.544, -13.509], [-3.833, 7.54, -13.486], [-2.979, 9.864, -12.729], [-4.171, 4.961, -12.259], [0.279, 6.657, -12.244], [-6.117, 8.66, -12.117], [-1.116, 4.678, -11.601], [-1.627, 1.68, -11.616], [-7.813, 6.082, -11.35], [-2.201, 7.287, -11.308], [-4.163, 4.44, -9.561], [-4.063, 10.508, -9.361], [-6.229, 9.122, -9.465], [-0.079, 4.381, -9.3], [-2.049, 9.026, -9.319], [-2.143, 3.011, -9.235], [-4.179, 5.754, -7.385], [-0.069, 5.801, -7.28], [-4.112, 11.771, -7.247], [-6.201, 7.444, -7.398], [-2.126, 7.386, -7.29], [2.059, 7.294, -7.244], [-4.176, 4.429, -5.22], [-2.088, 8.96, -5.22], [-4.176, 10.334, -5.22], [2.088, 3.055, -5.22], [0.0, 4.429, -5.22], [-2.088, 3.055, -5.22], [-4.176, 5.803, -3.132], [-2.088, 7.381, -3.132], [-4.176, 11.708, -3.132], [-6.264, 7.381, -3.132], [0.0, 5.803, -3.132], [2.088, 7.381, -3.132], [-4.176, 4.429, -1.044], [-2.088, 8.96, -1.044], [-4.176, 10.334, -1.044], [2.088, 3.055, -1.044], [0.0, 4.429, -1.044], [-2.088, 3.055, -1.044], [-4.176, 5.803, 1.044], [-2.088, 7.381, 1.044], [-4.176, 11.708, 1.044], [-6.264, 7.381, 1.044], [0.0, 5.803, 1.044], [2.088, 7.381, 1.044], [-4.176, 4.429, 3.132], [-2.088, 8.96, 3.132], [-4.176, 10.334, 3.132], [2.088, 3.055, 3.132], [0.0, 4.429, 3.132], [-2.088, 3.055, 3.132], [-4.176, 5.803, 5.22], [-2.088, 7.381, 5.22], [-4.176, 11.708, 5.22], [-6.264, 7.381, 5.22], [0.0, 5.803, 5.22], [2.088, 7.381, 5.22], [-0.016, 4.37, 7.263], [-4.159, 10.362, 7.293], [-4.186, 4.438, 7.332], [-2.087, 8.975, 7.284], [-6.236, 8.956, 7.332], [-2.125, 3.022, 7.336], [-0.072, 5.738, 9.312], [-4.123, 11.83, 9.307], [-2.108, 7.359, 9.334], [-4.172, 5.759, 9.48], [2.019, 7.311, 9.42], [-6.189, 7.448, 9.495], [-0.117, 4.312, 11.334], [-4.053, 10.452, 11.338], [-2.057, 8.986, 11.36], [2.12, 3.271, 11.503], [-2.225, 2.897, 11.565], [-4.197, 4.446, 11.624], [-2.103, 7.349, 13.434], [-3.564, 11.502, 13.537], [-0.972, 4.908, 13.576], [1.546, 7.328, 13.94], [-5.916, 8.896, 14.13], [-4.439, 5.043, 14.242], [-6.411, 6.493, 15.429], [-0.778, 8.472, 15.434], [-3.732, 7.498, 15.451], [3.241, 5.488, 15.458], [-2.29, 3.602, 15.496], [0.556, 4.558, 15.531], [-5.752, 4.53, 16.193], [-2.976, 5.564, 16.207], [-1.577, 1.608, 16.237], [1.215, 2.581, 16.262], [-0.188, 6.524, 16.256], [-4.367, 9.481, 16.272], [-3.343, 11.011, 16.607], [-1.951, 7.094, 16.616], [-0.545, 3.141, 16.622], [-4.75, 6.112, 16.699], [0.848, 8.08, 16.717], [2.236, 4.137, 16.758], [0.111, 1.25, 17.591], [-2.656, 9.129, 17.585], [-1.287, 5.207, 17.616], [-4.053, 4.225, 17.626], [1.49, 6.185, 17.641], [-5.458, 8.14, 17.656], [-3.338, 11.02, 18.489], [-0.559, 3.146, 18.503], [-1.948, 7.091, 18.499], [-4.736, 6.095, 18.53], [0.839, 8.072, 18.539], [2.226, 4.126, 18.559], [-0.196, 6.534, 18.993], [-4.348, 9.487, 18.991], [-2.966, 5.558, 18.986], [-1.572, 1.614, 18.992], [1.188, 2.588, 18.997], [-5.761, 4.562, 18.976], [-0.861, 8.42, 19.89], [3.326, 5.467, 19.892], [-3.635, 7.438, 19.891], [-2.242, 3.503, 19.895], [0.526, 4.48, 19.897], [-6.433, 6.448, 19.887], [-0.183, 6.532, 20.797], [-4.363, 9.481, 20.795], [-2.965, 5.548, 20.792], [-1.574, 1.611, 20.798], [1.198, 2.591, 20.801], [-5.762, 4.559, 20.785], [0.83, 8.092, 21.263], [-3.354, 11.044, 21.26], [-1.955, 7.11, 21.261], [-0.569, 3.172, 21.275], [2.217, 4.154, 21.267], [-4.745, 6.124, 21.248], [1.505, 6.202, 22.166], [-2.691, 9.149, 22.154], [-1.279, 5.219, 22.162], [0.098, 1.281, 22.173], [-5.472, 8.168, 22.163], [-4.075, 4.23, 22.144], [0.841, 8.091, 23.07], [-3.363, 11.036, 23.061], [-1.947, 7.104, 23.064], [-0.567, 3.166, 23.085], [2.22, 4.149, 23.076], [-4.746, 6.117, 23.045]]}, "structure_relaxed_in_r2scan": {"lattice_angstrom": [[4.176, 5.905, 0.0], [-8.351, 5.905, 0.0], [-0.313, -3.268, 40.157]], "species": ["B", "B", "B", "B", "B", "B", "Ru", "Ru", "Ru", "Ru", "Ru", "Ru", "B", "B", "B", "B", "B", "B", "B", "B", "B", "B", "B", "B", "Ru", "Ru", "Ru", "Ru", "Ru", "Ru", "Ga", "Ga", "Ga", "Sb", "Ga", "Sb", "Ga", "Sb", "As", "As", "Ga", "As", "Ga", "Ga", "Ga", "Ga", "Ga", "Sb", "Sb", "Sb", "As", "Ga", "As", "Ga", "As", "Ga", "Ga", "Sb", "Ga", "Sb", "Ga", "Sb", "As", "Ga", "As", "Ga", "As", "Ga", "Ga", "Sb", "Ga", "Sb", "Ga", "Sb", "As", "Ga", "As", "Ga", "As", "Ga", "Ga", "Sb", "Ga", "Sb", "Ga", "Sb", "As", "As", "As", "Ga", "Ga", "Ga", "Ga", "Ga", "Sb", "Ga", "Sb", "Sb", "As", "As", "Ga", "Ga", "Ga", "As", "Sb", "Ga", "Ga", "Sb", "Sb", "Ga", "Ru", "Ru", "Ru", "Ru", "Ru", "Ru", "B", "B", "B", "B", "B", "B", "B", "B", "B", "B", "B", "B", "Ru", "Ru", "Ru", "Ru", "Ru", "Ru", "B", "B", "B", "B", "B", "B", "B", "B", "B", "B", "B", "B", "Ru", "Ru", "Ru", "Ru", "Ru", "Ru", "B", "B", "B", "B", "B", "B", "B", "B", "B", "B", "B", "B", "Ru", "Ru", "Ru", "Ru", "Ru", "Ru", "B", "B", "B", "B", "B", "B"], "cartesian_positions_angstrom": [[-2.652, 8.829, -16.66], [-5.441, 7.834, -16.666], [-4.022, 3.904, -16.632], [1.521, 5.866, -16.612], [0.12, 0.943, -16.61], [-1.262, 4.863, -16.607], [2.229, 3.804, -15.79], [-3.309, 10.716, -15.769], [-4.672, 5.813, -15.747], [0.864, 7.75, -15.705], [-1.929, 6.762, -15.733], [-0.561, 2.805, -15.69], [-2.666, 8.796, -14.852], [-5.463, 7.828, -14.829], [-4.018, 3.915, -14.792], [1.548, 5.861, -14.755], [-1.27, 4.883, -14.743], [0.135, 0.918, -14.726], [-5.777, 4.482, -14.447], [-4.459, 9.398, -14.45], [-0.248, 6.412, -14.398], [1.143, 2.443, -14.371], [2.562, 7.388, -14.327], [-3.022, 5.488, -14.33], [0.502, 4.445, -13.632], [3.274, 5.387, -13.536], [-0.998, 8.464, -13.585], [-6.488, 6.386, -13.521], [-2.364, 3.54, -13.498], [-3.826, 7.541, -13.469], [-2.945, 9.87, -12.634], [-4.216, 5.002, -12.295], [0.314, 6.64, -12.309], [-6.107, 8.73, -12.137], [-1.048, 4.633, -11.611], [-1.691, 1.738, -11.509], [-7.872, 6.126, -11.382], [-2.191, 7.313, -11.354], [-4.167, 4.49, -9.55], [-4.073, 10.518, -9.364], [-6.231, 9.128, -9.461], [-0.088, 4.365, -9.273], [-2.054, 9.055, -9.333], [-2.184, 3.027, -9.201], [-4.182, 5.77, -7.368], [-0.064, 5.803, -7.271], [-4.112, 11.767, -7.248], [-6.205, 7.449, -7.394], [-2.118, 7.399, -7.304], [2.059, 7.293, -7.223], [-4.176, 4.429, -5.22], [-2.088, 8.96, -5.22], [-4.176, 10.334, -5.22], [2.088, 3.055, -5.22], [0.0, 4.429, -5.22], [-2.088, 3.055, -5.22], [-4.176, 5.803, -3.132], [-2.088, 7.381, -3.132], [-4.176, 11.708, -3.132], [-6.264, 7.381, -3.132], [0.0, 5.803, -3.132], [2.088, 7.381, -3.132], [-4.176, 4.429, -1.044], [-2.088, 8.96, -1.044], [-4.176, 10.334, -1.044], [2.088, 3.055, -1.044], [0.0, 4.429, -1.044], [-2.088, 3.055, -1.044], [-4.176, 5.803, 1.044], [-2.088, 7.381, 1.044], [-4.176, 11.708, 1.044], [-6.264, 7.381, 1.044], [0.0, 5.803, 1.044], [2.088, 7.381, 1.044], [-4.176, 4.429, 3.132], [-2.088, 8.96, 3.132], [-4.176, 10.334, 3.132], [2.088, 3.055, 3.132], [0.0, 4.429, 3.132], [-2.088, 3.055, 3.132], [-4.176, 5.803, 5.22], [-2.088, 7.381, 5.22], [-4.176, 11.708, 5.22], [-6.264, 7.381, 5.22], [0.0, 5.803, 5.22], [2.088, 7.381, 5.22], [-0.033, 4.365, 7.267], [-4.16, 10.366, 7.29], [-4.196, 4.445, 7.329], [-2.094, 8.966, 7.295], [-6.242, 8.959, 7.344], [-2.148, 3.022, 7.337], [-0.103, 5.696, 9.334], [-4.128, 11.84, 9.291], [-2.104, 7.371, 9.359], [-4.169, 5.766, 9.474], [1.99, 7.274, 9.393], [-6.192, 7.457, 9.513], [-0.177, 4.284, 11.372], [-4.087, 10.499, 11.335], [-2.082, 9.04, 11.372], [2.095, 3.287, 11.522], [-2.273, 2.847, 11.545], [-4.191, 4.46, 11.626], [-2.13, 7.43, 13.43], [-3.588, 11.606, 13.513], [-0.999, 5.011, 13.613], [1.581, 7.234, 13.967], [-5.886, 8.857, 14.127], [-4.323, 4.942, 14.254], [-6.412, 6.514, 15.429], [-0.802, 8.515, 15.436], [-3.764, 7.515, 15.452], [3.262, 5.515, 15.448], [-2.297, 3.608, 15.495], [0.573, 4.603, 15.516], [-5.749, 4.531, 16.168], [-2.963, 5.561, 16.186], [-1.551, 1.622, 16.224], [1.207, 2.59, 16.259], [-0.186, 6.519, 16.23], [-4.362, 9.487, 16.252], [-3.331, 11.011, 16.592], [-1.946, 7.081, 16.592], [-0.545, 3.159, 16.602], [-4.732, 6.083, 16.669], [0.856, 8.059, 16.679], [2.249, 4.123, 16.72], [0.107, 1.263, 17.578], [-2.666, 9.138, 17.573], [-1.277, 5.201, 17.598], [-4.062, 4.219, 17.637], [1.516, 6.187, 17.648], [-5.45, 8.138, 17.668], [-3.336, 11.024, 18.463], [-0.552, 3.152, 18.475], [-1.943, 7.094, 18.466], [-4.732, 6.105, 18.504], [0.843, 8.081, 18.506], [2.23, 4.134, 18.534], [-0.185, 6.523, 18.97], [-4.335, 9.475, 18.973], [-2.954, 5.546, 18.97], [-1.558, 1.61, 18.971], [1.192, 2.581, 18.982], [-5.757, 4.55, 18.963], [-0.841, 8.414, 19.868], [3.33, 5.456, 19.876], [-3.621, 7.431, 19.875], [-2.236, 3.492, 19.874], [0.525, 4.469, 19.889], [-6.424, 6.439, 19.865], [-0.172, 6.532, 20.775], [-4.358, 9.477, 20.781], [-2.948, 5.548, 20.773], [-1.569, 1.614, 20.777], [1.205, 2.584, 20.787], [-5.754, 4.559, 20.772], [0.837, 8.097, 21.241], [-3.35, 11.036, 21.249], [-1.939, 7.105, 21.246], [-0.563, 3.17, 21.265], [2.223, 4.15, 21.252], [-4.737, 6.123, 21.225], [1.519, 6.212, 22.142], [-2.685, 9.15, 22.142], [-1.254, 5.23, 22.151], [0.098, 1.283, 22.153], [-5.47, 8.162, 22.157], [-4.058, 4.236, 22.131], [0.851, 8.093, 23.048], [-3.363, 11.032, 23.051], [-1.934, 7.115, 23.052], [-0.557, 3.165, 23.073], [2.222, 4.147, 23.061], [-4.733, 6.124, 23.028]]}}, {"contact_face": "(010)", "contact_strains_percent": [-2.5, -2.9], "area_angstrom2": 98.6, "formula": "As24B90Ga54Ru54Sb28", "electron_barrier_eV": 0.09, "hole_barrier_eV": 0.33, "interface_energy_J_per_m2": 1.32, "k_mesh": [4, 2, 1], "largest_force_eV_per_angstrom": 0.061, "relaxation_settled": true, "thickest_mixed_layer_angstrom": 0.0, "contact_atoms": 144, "contact_atoms_over_3.6_angstrom_from_the_semiconductors": 91, "structure_from_the_learned_potential": {"lattice_angstrom": [[8.351, 0.0, 0.0], [0.0, 11.811, 0.0], [2.041, -2.582, 40.498]], "species": ["B", "B", "B", "B", "B", "B", "B", "B", "B", "Ru", "Ru", "Ru", "Ru", "Ru", "Ru", "Ru", "Ru", "Ru", "B", "B", "B", "B", "B", "B", "B", "B", "B", "B", "B", "B", "B", "B", "B", "B", "B", "B", "Ru", "Ru", "Ru", "Ru", "Ru", "Ru", "Ru", "Ru", "Ru", "Ga", "Ga", "Ga", "Sb", "Sb", "Sb", "Ga", "Sb", "Ga", "As", "As", "Ga", "Ga", "Ga", "As", "Ga", "As", "Ga", "Ga", "Ga", "Ga", "Sb", "Sb", "Sb", "Sb", "As", "Ga", "As", "Ga", "As", "Ga", "As", "Ga", "Ga", "Sb", "Ga", "Sb", "Ga", "Sb", "Ga", "Sb", "As", "Ga", "As", "Ga", "As", "Ga", "As", "Ga", "Ga", "Sb", "Ga", "Sb", "Ga", "Sb", "Ga", "Sb", "As", "Ga", "As", "Ga", "As", "Ga", "As", "Ga", "Ga", "Sb", "Ga", "Sb", "Ga", "Sb", "Ga", "Sb", "As", "As", "As", "As", "Ga", "Ga", "Ga", "Ga", "Ga", "Ga", "Ga", "Sb", "Sb", "Sb", "Ga", "Sb", "As", "As", "Ga", "Ga", "Ga", "As", "As", "Ga", "Ga", "Ga", "Sb", "Sb", "Sb", "Sb", "Ga", "Ga", "Ga", "Ru", "Ru", "Ru", "Ru", "Ru", "Ru", "Ru", "Ru", "Ru", "B", "B", "B", "B", "B", "B", "B", "B", "B", "B", "B", "B", "B", "B", "B", "B", "B", "B", "Ru", "Ru", "Ru", "Ru", "Ru", "Ru", "Ru", "Ru", "Ru", "B", "B", "B", "B", "B", "B", "B", "B", "B", "B", "B", "B", "B", "B", "B", "B", "B", "B", "Ru", "Ru", "Ru", "Ru", "Ru", "Ru", "Ru", "Ru", "Ru", "B", "B", "B", "B", "B", "B", "B", "B", "B", "B", "B", "B", "B", "B", "B", "B", "B", "B", "Ru", "Ru", "Ru", "Ru", "Ru", "Ru", "Ru", "Ru", "Ru", "B", "B", "B", "B", "B", "B", "B", "B", "B"], "cartesian_positions_angstrom": [[1.454, 3.684, -16.622], [5.162, 4.997, -16.626], [7.947, 8.93, -16.62], [0.524, 6.307, -16.619], [6.1, 2.37, -16.611], [4.22, 7.625, -16.608], [2.386, 1.05, -16.599], [7.02, 11.556, -16.594], [3.312, 10.24, -16.574], [6.115, 8.294, -15.722], [3.358, 4.361, -15.708], [7.054, 5.656, -15.71], [8.004, 3.039, -15.693], [0.577, 0.412, -15.669], [4.295, 1.73, -15.677], [2.42, 6.988, -15.672], [1.5, 9.605, -15.664], [5.207, 10.917, -15.662], [7.949, 8.895, -14.782], [1.477, 3.72, -14.76], [0.518, 6.312, -14.761], [5.183, 4.998, -14.749], [6.125, 2.362, -14.738], [4.232, 7.626, -14.725], [2.394, 1.071, -14.718], [7.037, 11.539, -14.693], [3.306, 10.256, -14.651], [7.353, 7.239, -14.334], [0.938, 2.031, -14.299], [4.63, 3.332, -14.302], [3.71, 5.944, -14.286], [6.464, 9.866, -14.278], [8.314, 4.652, -14.286], [5.571, 0.696, -14.25], [1.834, 11.204, -14.215], [2.712, 8.573, -14.184], [8.34, 10.482, -13.476], [2.777, 2.714, -13.431], [1.833, 5.318, -13.425], [4.628, 9.216, -13.401], [7.468, 1.343, -13.395], [5.532, 6.606, -13.407], [6.431, 3.95, -13.379], [0.771, 7.833, -13.368], [3.708, 11.948, -13.354], [0.506, 3.371, -12.3], [4.177, 4.833, -12.04], [7.934, 5.803, -11.986], [6.924, 8.651, -11.925], [2.987, 7.663, -11.795], [5.445, 1.868, -11.794], [4.163, 10.593, -11.393], [2.056, 1.111, -11.388], [8.036, 11.637, -11.321], [8.237, 4.486, -9.621], [4.089, 4.499, -9.485], [2.058, 3.098, -9.478], [2.175, 8.944, -9.456], [6.113, 3.117, -9.428], [0.079, 10.429, -9.2], [6.452, 8.985, -9.277], [4.297, 10.225, -9.064], [0.006, 5.699, -7.368], [4.127, 5.806, -7.34], [4.186, 11.829, -7.199], [0.037, 11.798, -7.19], [2.033, 7.362, -7.362], [6.288, 1.531, -7.346], [6.291, 7.289, -7.325], [2.086, 1.563, -7.332], [0.0, 10.334, -5.22], [6.264, 8.96, -5.22], [0.0, 4.429, -5.22], [6.264, 3.055, -5.22], [4.176, 10.334, -5.22], [2.088, 8.96, -5.22], [4.176, 4.429, -5.22], [2.088, 3.055, -5.22], [0.0, 11.708, -3.132], [6.264, 7.381, -3.132], [0.0, 5.803, -3.132], [6.264, 1.476, -3.132], [4.176, 11.708, -3.132], [2.088, 7.381, -3.132], [4.176, 5.803, -3.132], [2.088, 1.476, -3.132], [0.0, 10.334, -1.044], [6.264, 8.96, -1.044], [0.0, 4.429, -1.044], [6.264, 3.055, -1.044], [4.176, 10.334, -1.044], [2.088, 8.96, -1.044], [4.176, 4.429, -1.044], [2.088, 3.055, -1.044], [0.0, 11.708, 1.044], [6.264, 7.381, 1.044], [0.0, 5.803, 1.044], [6.264, 1.476, 1.044], [4.176, 11.708, 1.044], [2.088, 7.381, 1.044], [4.176, 5.803, 1.044], [2.088, 1.476, 1.044], [0.0, 10.334, 3.132], [6.264, 8.96, 3.132], [0.0, 4.429, 3.132], [6.264, 3.055, 3.132], [4.176, 10.334, 3.132], [2.088, 8.96, 3.132], [4.176, 4.429, 3.132], [2.088, 3.055, 3.132], [0.0, 11.708, 5.22], [6.264, 7.381, 5.22], [0.0, 5.803, 5.22], [6.264, 1.476, 5.22], [4.176, 11.708, 5.22], [2.088, 7.381, 5.22], [4.176, 5.803, 5.22], [2.088, 1.476, 5.22], [4.168, 4.381, 7.252], [8.321, 4.41, 7.282], [4.208, 10.323, 7.294], [8.352, 10.362, 7.328], [2.092, 9.002, 7.288], [6.297, 8.967, 7.297], [2.055, 3.031, 7.323], [6.253, 2.981, 7.379], [4.202, 5.877, 9.191], [0.029, 5.885, 9.269], [4.16, 11.638, 9.41], [2.112, 7.412, 9.364], [2.085, 1.352, 9.365], [6.258, 7.436, 9.42], [8.28, 11.669, 9.492], [6.221, 1.463, 9.574], [0.29, 4.251, 11.092], [4.35, 4.508, 11.184], [2.424, 3.012, 11.301], [5.984, 9.097, 11.454], [1.868, 8.889, 11.492], [8.188, 10.248, 11.57], [3.907, 10.42, 11.581], [6.46, 3.136, 11.664], [4.207, 5.526, 13.382], [0.511, 4.64, 13.417], [5.515, 7.826, 13.723], [7.428, 1.203, 13.768], [1.255, 7.528, 13.887], [2.869, 2.402, 13.92], [3.962, 11.257, 14.081], [0.194, 10.381, 14.144], [6.411, 3.902, 14.176], [3.502, 7.052, 15.401], [1.716, 0.455, 15.423], [0.675, 3.048, 15.435], [6.318, 10.99, 15.447], [5.352, 1.751, 15.454], [7.366, 8.364, 15.447], [8.128, 5.707, 15.479], [4.342, 4.319, 15.506], [2.515, 9.625, 15.509], [5.407, 7.672, 16.24], [4.429, 10.292, 16.261], [6.259, 5.036, 16.292], [7.191, 2.391, 16.31], [1.664, 6.357, 16.313], [8.171, 11.61, 16.323], [2.519, 3.703, 16.328], [3.489, 1.093, 16.366], [0.745, 8.988, 16.424], [4.797, 6.004, 16.718], [3.897, 8.618, 16.725], [1.067, 4.682, 16.742], [6.641, 0.725, 16.786], [2.939, 11.229, 16.797], [5.701, 3.345, 16.796], [7.597, 9.951, 16.801], [1.984, 2.039, 16.806], [0.187, 7.304, 16.824], [5.702, 9.258, 17.695], [2.901, 5.313, 17.724], [7.533, 4.006, 17.723], [6.62, 6.632, 17.721], [0.109, 1.381, 17.738], [4.757, 11.87, 17.75], [3.814, 2.686, 17.763], [2.011, 7.929, 17.767], [1.066, 10.583, 17.772], [4.804, 5.997, 18.629], [3.904, 8.616, 18.637], [1.087, 4.68, 18.645], [6.658, 0.737, 18.662], [5.73, 3.37, 18.66], [7.593, 9.932, 18.666], [2.007, 2.045, 18.672], [2.961, 11.236, 18.674], [0.177, 7.3, 18.668], [8.139, 11.603, 19.189], [4.442, 10.279, 19.173], [0.726, 8.976, 19.191], [7.209, 2.414, 19.176], [3.497, 1.095, 19.192], [6.282, 5.048, 19.166], [2.564, 3.732, 19.179], [5.369, 7.665, 19.16], [1.649, 6.341, 19.187], [6.331, 10.96, 20.103], [2.632, 9.641, 20.099], [7.264, 8.337, 20.094], [5.398, 1.779, 20.096], [1.692, 0.454, 20.112], [4.473, 4.409, 20.09], [0.759, 3.087, 20.098], [3.555, 7.027, 20.084], [8.187, 5.711, 20.098], [8.142, 11.597, 21.021], [4.439, 10.279, 21.018], [0.723, 8.978, 21.02], [7.21, 2.417, 21.011], [3.505, 1.098, 21.022], [6.283, 5.049, 21.006], [2.574, 3.73, 21.011], [5.363, 7.665, 21.008], [1.65, 6.355, 21.015], [6.649, 0.74, 21.529], [2.945, 11.228, 21.537], [7.581, 9.922, 21.539], [5.719, 3.372, 21.525], [2.012, 2.054, 21.529], [4.794, 5.996, 21.532], [1.084, 4.679, 21.527], [3.873, 8.605, 21.539], [0.156, 7.302, 21.533], [0.11, 1.381, 22.44], [4.756, 11.87, 22.452], [1.042, 10.564, 22.454], [7.529, 4.01, 22.442], [3.825, 2.691, 22.444], [6.604, 6.63, 22.452], [2.896, 5.317, 22.449], [5.683, 9.244, 22.462], [1.967, 7.945, 22.454], [6.659, 0.737, 23.363], [2.949, 11.231, 23.37], [7.588, 9.923, 23.374], [5.722, 3.374, 23.362], [2.015, 2.052, 23.359], [4.795, 5.998, 23.378], [1.084, 4.674, 23.354], [3.876, 8.601, 23.382], [0.153, 7.311, 23.367]]}, "structure_relaxed_in_r2scan": {"lattice_angstrom": [[8.351, 0.0, 0.0], [0.0, 11.811, 0.0], [2.165, -2.499, 40.543]], "species": ["B", "B", "B", "B", "B", "B", "B", "B", "B", "Ru", "Ru", "Ru", "Ru", "Ru", "Ru", "Ru", "Ru", "Ru", "B", "B", "B", "B", "B", "B", "B", "B", "B", "B", "B", "B", "B", "B", "B", "B", "B", "B", "Ru", "Ru", "Ru", "Ru", "Ru", "Ru", "Ru", "Ru", "Ru", "Ga", "Ga", "Ga", "Sb", "Sb", "Sb", "Ga", "Sb", "Ga", "As", "As", "Ga", "Ga", "Ga", "As", "Ga", "As", "Ga", "Ga", "Ga", "Ga", "Sb", "Sb", "Sb", "Sb", "As", "Ga", "As", "Ga", "As", "Ga", "As", "Ga", "Ga", "Sb", "Ga", "Sb", "Ga", "Sb", "Ga", "Sb", "As", "Ga", "As", "Ga", "As", "Ga", "As", "Ga", "Ga", "Sb", "Ga", "Sb", "Ga", "Sb", "Ga", "Sb", "As", "Ga", "As", "Ga", "As", "Ga", "As", "Ga", "Ga", "Sb", "Ga", "Sb", "Ga", "Sb", "Ga", "Sb", "As", "As", "As", "As", "Ga", "Ga", "Ga", "Ga", "Ga", "Ga", "Ga", "Sb", "Sb", "Sb", "Ga", "Sb", "As", "As", "Ga", "Ga", "Ga", "As", "As", "Ga", "Ga", "Ga", "Sb", "Sb", "Sb", "Sb", "Ga", "Ga", "Ga", "Ru", "Ru", "Ru", "Ru", "Ru", "Ru", "Ru", "Ru", "Ru", "B", "B", "B", "B", "B", "B", "B", "B", "B", "B", "B", "B", "B", "B", "B", "B", "B", "B", "Ru", "Ru", "Ru", "Ru", "Ru", "Ru", "Ru", "Ru", "Ru", "B", "B", "B", "B", "B", "B", "B", "B", "B", "B", "B", "B", "B", "B", "B", "B", "B", "B", "Ru", "Ru", "Ru", "Ru", "Ru", "Ru", "Ru", "Ru", "Ru", "B", "B", "B", "B", "B", "B", "B", "B", "B", "B", "B", "B", "B", "B", "B", "B", "B", "B", "Ru", "Ru", "Ru", "Ru", "Ru", "Ru", "Ru", "Ru", "Ru", "B", "B", "B", "B", "B", "B", "B", "B", "B"], "cartesian_positions_angstrom": [[1.334, 3.601, -16.665], [5.04, 4.914, -16.685], [7.82, 8.852, -16.679], [0.402, 6.226, -16.675], [5.98, 2.293, -16.666], [4.09, 7.542, -16.665], [2.268, 0.974, -16.647], [6.897, 11.464, -16.652], [3.18, 10.158, -16.632], [5.969, 8.2, -15.814], [3.233, 4.267, -15.789], [6.929, 5.563, -15.801], [7.885, 2.957, -15.752], [0.453, 0.324, -15.748], [4.171, 1.647, -15.754], [2.285, 6.903, -15.752], [1.361, 9.521, -15.731], [5.064, 10.836, -15.746], [7.792, 8.82, -14.828], [1.354, 3.622, -14.788], [0.388, 6.212, -14.804], [5.047, 4.92, -14.794], [5.991, 2.289, -14.79], [4.076, 7.545, -14.767], [2.268, 0.978, -14.75], [6.897, 11.456, -14.77], [3.173, 10.173, -14.708], [7.227, 7.153, -14.415], [0.814, 1.925, -14.317], [4.51, 3.259, -14.362], [3.583, 5.864, -14.342], [6.327, 9.788, -14.366], [8.196, 4.567, -14.348], [5.442, 0.607, -14.336], [1.711, 11.116, -14.217], [2.572, 8.501, -14.235], [8.217, 10.441, -13.567], [2.685, 2.63, -13.453], [1.733, 5.222, -13.472], [4.507, 9.126, -13.449], [7.322, 1.27, -13.478], [5.444, 6.558, -13.476], [6.341, 3.903, -13.448], [0.666, 7.76, -13.449], [3.64, 11.845, -13.446], [0.366, 3.169, -12.356], [3.99, 4.76, -12.129], [7.773, 5.703, -12.098], [6.781, 8.604, -11.992], [2.733, 7.696, -11.786], [5.429, 1.864, -11.793], [4.192, 10.58, -11.424], [2.363, 1.194, -11.216], [8.452, 11.645, -11.47], [8.283, 4.489, -9.643], [4.137, 4.594, -9.498], [2.143, 3.167, -9.373], [2.133, 8.94, -9.43], [6.144, 3.156, -9.418], [0.103, 10.45, -9.266], [6.493, 8.981, -9.325], [4.301, 10.174, -9.071], [0.003, 5.684, -7.368], [4.158, 5.835, -7.316], [4.196, 11.801, -7.227], [0.029, 11.768, -7.222], [2.035, 7.35, -7.344], [6.291, 1.525, -7.354], [6.319, 7.313, -7.329], [2.089, 1.538, -7.307], [0.0, 10.334, -5.22], [6.264, 8.96, -5.22], [0.0, 4.429, -5.22], [6.264, 3.055, -5.22], [4.176, 10.334, -5.22], [2.088, 8.96, -5.22], [4.176, 4.429, -5.22], [2.088, 3.055, -5.22], [0.0, 11.708, -3.132], [6.264, 7.381, -3.132], [0.0, 5.803, -3.132], [6.264, 1.476, -3.132], [4.176, 11.708, -3.132], [2.088, 7.381, -3.132], [4.176, 5.803, -3.132], [2.088, 1.476, -3.132], [0.0, 10.334, -1.044], [6.264, 8.96, -1.044], [0.0, 4.429, -1.044], [6.264, 3.055, -1.044], [4.176, 10.334, -1.044], [2.088, 8.96, -1.044], [4.176, 4.429, -1.044], [2.088, 3.055, -1.044], [0.0, 11.708, 1.044], [6.264, 7.381, 1.044], [0.0, 5.803, 1.044], [6.264, 1.476, 1.044], [4.176, 11.708, 1.044], [2.088, 7.381, 1.044], [4.176, 5.803, 1.044], [2.088, 1.476, 1.044], [0.0, 10.334, 3.132], [6.264, 8.96, 3.132], [0.0, 4.429, 3.132], [6.264, 3.055, 3.132], [4.176, 10.334, 3.132], [2.088, 8.96, 3.132], [4.176, 4.429, 3.132], [2.088, 3.055, 3.132], [0.0, 11.708, 5.22], [6.264, 7.381, 5.22], [0.0, 5.803, 5.22], [6.264, 1.476, 5.22], [4.176, 11.708, 5.22], [2.088, 7.381, 5.22], [4.176, 5.803, 5.22], [2.088, 1.476, 5.22], [4.169, 4.383, 7.244], [8.319, 4.413, 7.277], [4.22, 10.316, 7.285], [8.347, 10.377, 7.326], [2.09, 9.019, 7.287], [6.308, 8.96, 7.305], [2.056, 3.041, 7.329], [6.25, 2.987, 7.386], [4.209, 5.888, 9.175], [0.038, 5.896, 9.26], [4.167, 11.606, 9.411], [2.124, 7.422, 9.347], [2.099, 1.334, 9.345], [6.27, 7.44, 9.427], [8.276, 11.689, 9.487], [6.2, 1.474, 9.586], [0.285, 4.237, 11.056], [4.297, 4.523, 11.184], [2.417, 2.97, 11.304], [6.038, 9.062, 11.519], [1.908, 8.927, 11.467], [8.205, 10.286, 11.565], [3.951, 10.405, 11.595], [6.442, 3.178, 11.665], [3.973, 5.533, 13.386], [0.511, 4.646, 13.402], [5.757, 7.483, 13.609], [7.482, 1.235, 13.787], [1.396, 7.486, 13.813], [2.907, 2.417, 13.941], [4.032, 11.278, 14.089], [0.178, 10.366, 14.171], [6.404, 3.977, 14.14], [3.477, 7.031, 15.42], [1.65, 0.429, 15.421], [0.651, 3.044, 15.435], [6.274, 10.985, 15.474], [5.311, 1.743, 15.457], [7.302, 8.351, 15.489], [8.105, 5.726, 15.44], [4.331, 4.305, 15.516], [2.486, 9.579, 15.474], [5.398, 7.666, 16.232], [4.407, 10.276, 16.242], [6.256, 5.04, 16.283], [7.175, 2.392, 16.295], [1.651, 6.356, 16.286], [8.16, 11.61, 16.318], [2.496, 3.712, 16.32], [3.476, 1.082, 16.34], [0.725, 9.006, 16.407], [4.806, 5.998, 16.717], [3.895, 8.611, 16.715], [1.054, 4.691, 16.723], [6.64, 0.732, 16.772], [2.937, 11.22, 16.755], [5.707, 3.35, 16.777], [7.593, 9.965, 16.797], [1.991, 2.037, 16.78], [0.184, 7.309, 16.793], [5.696, 9.256, 17.696], [2.889, 5.316, 17.717], [7.524, 4.009, 17.723], [6.624, 6.632, 17.738], [0.103, 1.387, 17.738], [4.744, 11.875, 17.75], [3.81, 2.685, 17.757], [2.009, 7.937, 17.756], [1.054, 10.595, 17.792], [4.786, 5.992, 18.619], [3.893, 8.618, 18.624], [1.074, 4.682, 18.624], [6.644, 0.736, 18.646], [5.714, 3.368, 18.638], [7.575, 9.934, 18.663], [1.998, 2.048, 18.658], [2.945, 11.233, 18.653], [0.167, 7.309, 18.65], [8.127, 11.608, 19.176], [4.432, 10.276, 19.154], [0.719, 8.977, 19.171], [7.202, 2.417, 19.152], [3.484, 1.092, 19.172], [6.268, 5.043, 19.148], [2.553, 3.734, 19.156], [5.356, 7.661, 19.143], [1.642, 6.345, 19.158], [6.32, 10.951, 20.102], [2.619, 9.637, 20.088], [7.251, 8.337, 20.089], [5.383, 1.769, 20.072], [1.68, 0.457, 20.102], [4.457, 4.402, 20.083], [0.746, 3.089, 20.088], [3.541, 7.024, 20.08], [8.171, 5.714, 20.072], [8.136, 11.596, 21.015], [4.423, 10.283, 21.007], [0.716, 8.978, 21.008], [7.198, 2.41, 20.994], [3.496, 1.101, 21.014], [6.275, 5.046, 20.996], [2.565, 3.734, 21.001], [5.351, 7.664, 20.997], [1.636, 6.353, 20.999], [6.646, 0.738, 21.513], [2.941, 11.232, 21.526], [7.582, 9.924, 21.529], [5.719, 3.368, 21.506], [2.013, 2.06, 21.516], [4.789, 5.994, 21.516], [1.079, 4.683, 21.507], [3.869, 8.609, 21.524], [0.148, 7.302, 21.516], [0.114, 1.385, 22.421], [4.755, 11.884, 22.44], [1.046, 10.565, 22.451], [7.53, 4.01, 22.427], [3.826, 2.702, 22.437], [6.599, 6.63, 22.432], [2.894, 5.325, 22.438], [5.681, 9.252, 22.439], [1.97, 7.947, 22.431], [6.658, 0.736, 23.352], [2.949, 11.234, 23.37], [7.584, 9.923, 23.374], [5.717, 3.376, 23.355], [2.013, 2.047, 23.355], [4.79, 6.003, 23.374], [1.075, 4.676, 23.346], [3.872, 8.607, 23.378], [0.146, 7.311, 23.355]]}}], "notes_on_the_results": {"notes": ["at electron barriers under 0.19 eV the Fermi level is inside r²SCAN's own conduction band, whose electrons may hold the barrier up", "the search could add or remove atoms at the chemical potentials given, as if from a reservoir, and the interface energy includes what that gained; had the two crystals been their only source, with pure elements left over or the alloy's proportions shifted, the same cells would give 1.56 J/m², or less if those elements reacted in turn"]}, "run_times": ["structure search with the learned potential PET-MAD, 5 runs (122 to 250 atoms): 861 to 1,759 s each on 16 vCPUs (AMD EPYC).", "r²SCAN relaxation in our DFT code, 3 runs (122 to 183 atoms): 140 to 482 s each on 16 vCPUs (AMD EPYC, Intel Xeon).", "r²SCAN single point in our DFT code (122 atoms): 350 s on 16 vCPUs (AMD EPYC).", "r²SCAN single point in our DFT code (183 atoms): 134 s on 16 vCPUs (AMD EPYC).", "r²SCAN single point in our DFT code, 2 runs (176 to 250 atoms): 162 to 193 s each on 60 vCPUs (AMD EPYC).", "r²SCAN relaxation in our DFT code (250 atoms): 422 s on 60 vCPUs (Intel Xeon)."]}